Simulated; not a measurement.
{"property": "core-level binding energies and their shifts (XPS)", "surface": "bare RuAl(110)", "species": "NH3 (ammonia), adsorbed whole. Its N is bonded to 1 Ru of the surface.", "structure_from": "r²SCAN+rVV10 in our DFT code relaxed it, after a search with a learned potential. It's the lowest structure found in which the adsorbate stays whole, and its reactions, which may lead lower, weren't searched for. In that functional it lies at -1.18 eV from the clean slab and the free adsorbate.", "series": ["Core levels after adsorption of the hydrides of C, N, O and F on bare RuAl(110), changing the element", "Core levels after adsorption of the hydrides of group 15 on bare RuAl(110), changing the element", "Core levels after adsorption of ammonia and the methylamines on bare RuAl(110), changing the number of methyl groups", "Core levels after adsorption of ammonia and the primary amines, RNH2, on bare RuAl(110), changing the group R", "Core levels after adsorption of NHx on bare RuAl(110), changing the number of H", "Core levels after adsorption of NH3 on bare silicides and aluminides, changing the compound"], "slab": "The slab was cut from the bulk crystal, with 4 atomic layers. The lowest 2 are held at the bulk's places. Here its cell has 32 Ru, 32 Al, N and 3 H in all, on 1.00 nm², which makes 1.00 of the added species per nm².", "definition": "A binding energy is the energy that takes one electron out of that atom's core shell, with the other electrons relaxed and the nuclei held, as in the main line of an X-ray photoelectron spectrum (XPS). It counts from the Fermi level. For a shift from a gas, the clean face's work function is added. A shift is this line less the other, so that a positive one is a higher binding energy. Its initial-state part is the change in the depth of the shell's Kohn–Sham level without a hole, and its final-state part is the rest, which is negative where the hole is better screened. Satellites, multiplets and vibrations are left out.", "method": "Plane-wave PAW DFT in VASP 6.6.1, in r²SCAN, RPBE and PBEsol, all on that one structure, with a cutoff of 450 eV, real-space projectors, Gaussian smearing of 0.15 eV, a Γ-centred 3×3 mesh, and the Coulomb kernel cut off across the vacuum. The PAW files are Ru, Al_GW, N_GW and H. Each energy is the difference of two self-consistent total energies, with and without the hole (ΔSCF). The hole is spherical and has no spin, and the rest of the core is frozen. The runs have no spin. The electron goes to the Fermi level. Our own classical correction, for a charge and its mirror image with the calculated dipole, takes out the repulsion of the hole's periodic images. Charges are Bader's, from critic2, and count the hole's own. They're only a rough guide to a shift, since a hole makes its atom's basin swell, and the border between two atoms of one element moves easily. So a species' gain of Bader electrons overstates what the hole draws from the slab, most of all where its atom is bonded to the surface. A bond here is a distance within about 0.4 Å of the sum of two covalent radii.", "scale": "The calculation gives only differences, so each functional is made to match one measured line of each element, which no shift depends on: N 1s at 405.52 eV in NH3 gas (as given by Jana and Herbert, 2023); Ru 3d5/2 at 280 eV from the Fermi level in ruthenium (as given by the X-Ray Data Booklet); Al 2p3/2 at 72.7 eV from the Fermi level in aluminium (as given by Preobrajenski et al., 2021).", "known_errors": "Our lab check was on faces of metals, clean and with atoms or small molecules. r²SCAN missed 19 measured shifts of the substrate's own top atoms by 0.07 eV on average, or 20% of their mean size (RPBE by 0.06 eV and PBEsol by 0.06 eV), and by 0.1 at most, and had the right sign in 15 of the 15 of 0.2 eV or more. It missed 34 binding energies by 0.20 eV on average, or 0.05% (RPBE by 0.26 eV and PBEsol by 0.27 eV), and by 0.7 at most. In a change of those from one species or surface to another it missed by 0.29 eV, or 23% of the changes' mean size. That met our own marks. It had no case like this one, with such a species on this sort of substrate, so these values' errors may be larger. The scale of Ru and Al is set in a metallic crystal, and carries over to other materials less well. On such scales r²SCAN's binding energies of gases were off from measurements by -0.1 to +0.1 eV for Sn, -1.2 to -0.3 eV for Ti, -1.1 to -0.3 eV for Cr, +0.3 to +0.4 eV for Fe and +0.2 to +0.9 eV for Co (at most 0.3%), and no other element was tested. A distance between such a line and another element's has that error too, and shifts between like compounds should be surer. On the molecules by which we chose the PAW files, r²SCAN's shifts differed on average from those of all-electron PySCF, whose whole core relaxes, by 0.04 eV for N (1%; 8 molecules; 0.02 eV in the final-state part alone), 0.34 eV for Ru (5%; 3 molecules; 0.07 eV in the final-state part alone) and 0.15 eV for Al (6%; 6 molecules; 0.09 eV in the final-state part alone). In tests on Al, Cu or Ru, a line moved by 0.02 eV on average and 0.07 at most with the holes twice as far apart, at the same coverage (6 holes, in PBEsol); by 0.01 eV on average and 0.02 at most with a finer k-mesh (6 holes, in PBEsol); by 0.04 eV on average and 0.14 at most with a cutoff of 600 eV and exact projectors (6 holes, in r²SCAN). At the top of a tall species the holes' distance moved one by 0.11 eV. No thicker slab of a metal was tested. No shift of a surface species from a free molecule was checked against measurements, and such a one also has the error of the face's vacuum level. The lines are for this coverage, and include the field of the species in the other cells. In three PBEsol tests outside metals, a quarter of the coverage moved a line by 0.14 to 0.37 eV, or 14 to 27% of the species' change to the vacuum level. A line also depends on its structure: bonds 0.02 Å shorter moved one molecule's Hf 4f by 0.22 eV.", "substrate": {"about": "Its own lines are of a hole in a supercell of 128 atoms of the bulk crystal, at the slab's calculated lattice. The scales' crystals have lattices of their own, so even a pure metal's line can differ a little from the one that sets its scale.", "binding_energy_eV": {"Ru 3d5/2": {"r²SCAN": 278.67, "RPBE": 278.71, "PBEsol": 278.68}, "Al 2p3/2": {"r²SCAN": 71.62, "RPBE": 71.71, "PBEsol": 71.67}}, "clean_face's_work_function_eV": {"r²SCAN": 4.75, "RPBE": 4.58, "PBEsol": 4.8}, "work_function_with_the_species_in_r²SCAN_eV": 3.86}, "lines": [{"line": "N 1s", "atom": "N1", "which_is": "N in NH3, bonded to 3 H, and to Ru of the surface", "atoms_like_it_with_itself": 1, "bond_lengths_ang": {"H": [1.01, 1.01, 1.01], "surface Ru": [2.22]}, "height_over_the_clean_face's_outermost_heavy_atom_ang": 2.4, "binding_energy_eV": {"r²SCAN": 400.24, "RPBE": 400.2, "PBEsol": 400.2}, "shifts": [{"from": "free NH3's N bonded to 3 H", "eV": {"r²SCAN": -0.53, "RPBE": -0.74, "PBEsol": -0.52}, "initial-state_part_in_r²SCAN_eV": 2.74, "final-state_part_in_r²SCAN_eV": -3.27}], "in_r²SCAN": {"bader_charge_without_and_with_the_hole_e": [-1.19, -1.37], "species'_gain_of_bader_electrons_with_the_hole": 0.47, "correction_for_the_hole's_images_already_included_eV": -0.02}}, {"line": "Ru 3d5/2", "atom": "Ru2", "which_is": "surface Ru bonded to 6 Al and 4 Ru, and to N of the species", "atoms_like_it_with_itself": 1, "bond_lengths_ang": {"Al": [2.58, 2.58, 2.58, 2.58, 2.66, 2.66], "Ru": [3.01, 3.02, 3.07, 3.07], "species N": [2.22]}, "height_over_the_clean_face's_outermost_heavy_atom_ang": 0.1, "binding_energy_eV": {"r²SCAN": 278.89, "RPBE": 278.9, "PBEsol": 278.9}, "shifts": [{"from": "the substrate's own line", "eV": {"r²SCAN": 0.22, "RPBE": 0.2, "PBEsol": 0.21}, "initial-state_part_in_r²SCAN_eV": 0.35, "final-state_part_in_r²SCAN_eV": -0.13}], "in_r²SCAN": {"bader_charge_without_and_with_the_hole_e": [-1.51, -1.37], "correction_for_the_hole's_images_already_included_eV": 0.0}}], "agreement_of_the_functionals": {"shifts_whose_sign_they_agree_on": 2, "shifts_whose_sign_they_disagree_on": 0, "their_mean_span": "0.12 eV, or 32% of the shifts' mean size"}, "clean_face's_top_atoms'_binding_energies_in_r²SCAN_eV": ["Ru bonded to 6 Al and 4 Ru, 0.0 Å deep: 278.53", "Ru bonded to 8 Al and 6 Ru, 2.1 Å deep: 278.81"], "structure": {"about": "In Å, with z along the outward normal. The atoms with lines are numbered, and the rest of the species and the slab's nearest atoms follow.", "cell_ang": [[11.907, 0.0, 0.0], [-5.954, 8.42, 0.0], [0.0, 0.0, 20.0]], "atoms": ["N1 0.00 0.00 0.00", "Ru2 0.00 -0.02 -2.22", "H -0.05 0.95 0.35", "H 0.85 -0.43 0.36", "H -0.80 -0.51 0.37", "Al -1.50 2.08 -2.39", "Al 1.49 -2.12 -2.39", "Al 1.50 2.07 -2.39", "Al -1.50 -2.12 -2.39", "Al -1.48 -0.02 -4.44", "Al 1.47 -0.02 -4.44", "Ru -3.01 -0.02 -2.39", "Ru 3.01 -0.03 -2.39", "Ru 0.00 -2.12 -4.46", "Ru 0.00 2.08 -4.46"]}, "run_times": ["the ground state of a slab in VASP, in PBEsol and then RPBE and then r²SCAN (68 atoms): 715 s on 16 vCPUs (Intel Xeon).", "a core hole of a slab in VASP, in PBEsol and then RPBE and then r²SCAN, 2 runs (68 atoms): 1,274 to 1,326 s each on 16 vCPUs (AMD EPYC, Intel Xeon)."]}